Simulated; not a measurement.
{"material": "amorphous SrTiO₃ on GaN", "family": "amorphous insulators on GaN and silicon carbide", "design": {"channel": "GaN", "host": "Ti", "guest": "Sr", "share": 0.5, "nitrogen": 0}, "what": "band alignment of amorphous SrTiO₃ on GaN(0001)", "method": "The line-up is the mean of 10 stacks in r²SCAN, and the insulator's edges are the median of 6 vibrating cells in dielectric-dependent PBE0. All were quenched with the learned potential PET-MAD. The channel's edges are HSE06's, with spin–orbit coupling. The code is our DFT code, but for the channel's lattice and spin–orbit shift and the permittivity, which are VASP's. The interfaces are abrupt, with no interlayer. A stack has a gap if r²SCAN gives it over 0.3 eV at its one k-point. The others are averaged in, and the barriers are unsound if they are the majority. The optical permittivity is from r²SCAN in VASP.", "check_against_measurements": {"summary": "Barriers for holes were compared with 18 photoemission values from three groups, mostly of simple oxides on GaN. A change of insulator within one group's values was 0.63 eV off, against 1.03 eV for predicting no change, but among the metal oxides alone it was hardly better than predicting no change. Barriers for electrons failed the same check (1.6 eV off, no better than no change), and oxynitrides, the interface's own dipole and the other properties are unchecked.", "properties": {"barrier for holes": {"bar": "missed, with an error in a change of 0.63 eV, where 0.5 was allowed and predicting no change gives 1.03", "least_change_taken_as_resolved": "0.65 eV"}}, "failed": {"barrier for electrons": "an error in a change of 1.63 eV, against a bar of 0.50 and 1.60 for predicting no change"}}, "known_limit": "Against 12 measured cases on GaN and SiC, ten of this method's conduction edges were within about 0.8 eV, as often high as low. MgO's was about 3 eV too low, and that of an oxide of Al and Ti 1.5 eV too high. So a change in the barrier for electrons between insulators was no better than predicting none.", "caveats": ["By our own rule, a cell is partly crystallised if its cations' strongest Bragg peak is over half a perfect crystal's. Glassy ones have 0.15 to 0.4 of it, and some lie between.", "The hybrid's gaps of these glasses can miss those of real films by about 2 eV either way. Silica's is 9.9 eV against a measured 8.9 (Afanas'ev and Stesmans, 2000), and MgO's barriers on GaN are 2.3 eV for holes and 0.1 for electrons, against a measured 1.2 and 2.8 (Supardan and colleagues, 2019)."], "against_photoemission": "This very pair wasn't compared. In the check's TiO₂ on GaN, the insulator's conduction edge over the channel's valence edge is 0.53 eV above one group's measured value, and the barrier for holes is 0.34 eV above one group's measured value. This design may miss by another amount.", "percent_of_stacks_with_a_gap": 100.0, "channel_gap_ev": 3.154, "values": {"electron_barrier_ev": 1.774, "hole_barrier_ev": 0.818, "insulator_gap_ev": 5.746, "density_g_cm3": 3.831, "optical_permittivity": 3.481}, "standard_errors_of_sampling": {"electron_barrier_ev": 0.14, "hole_barrier_ev": 0.143, "insulator_gap_ev": 0.127, "density_g_cm3": 0.045, "optical_permittivity": 0.037}, "partly_crystallised_but_counted_with_the_rest": {"stacks": "0 of 10", "cells_of_the_glass": "0 of 6"}, "definitions": "The barrier for holes is the channel's valence edge less the insulator's, and that for electrons is the insulator's conduction edge less the channel's. By our own rule, the glass's valence edge passes over one filled level for every 20 anions, which in oxides usually puts it 0.2 to 0.7 eV under the highest, and with nitrogen can put it further. Its conduction edge passes over up to as many empty levels that are spread over fewer than ten atoms.", "run_times": ["r²SCAN and HSE06 on the channel's crystal in our DFT code (4 atoms): 11 s on 16 vCPUs (Intel Xeon).", "melt, quench and vibrations of the glass with PET-MAD, 6 runs (105 atoms): 3,037 to 3,179 s each on 4 vCPUs (AMD EPYC).", "r²SCAN relaxation of the glass in our DFT code, 6 runs (105 atoms): 158 to 1,038 s each on 16 vCPUs (AMD EPYC, Intel Xeon).", "levels of the glass in our DFT code, once with HSE06 and twice with dielectric-dependent PBE0, 6 runs (105 atoms): 430 to 1,844 s each on 16 vCPUs (AMD EPYC, Intel Xeon).", "melt and quench of the insulator on the channel with PET-MAD, 10 runs (287 atoms): 1,172 to 1,411 s each on 16 vCPUs (AMD EPYC).", "r²SCAN relaxation of the stack in our DFT code, 10 runs (377 atoms): 558 to 1,565 s each on 16 vCPUs (Intel Xeon)."]}